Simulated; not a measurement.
{"formula": "Ca2NBr", "space_group": "R-3m", "property": "surface energy and band edges", "of": {"face": "(1 0 -1 1)", "termination": "half a plane of Br, with Ca at 0.71 Å beneath it as cut"}, "method": {"name": "r²SCAN on a slab, with HSE06 for the band edges that are marked so", "program": "dft", "known_error": "In our tests on ten faces, ionisation energies were on average 0.4 eV off in HSE06 and 0.8 in r²SCAN, and up to 1.1 and 1.7 too low (MgO), and seven faces' affinities 0.3 and 0.4 eV off on average, and up to 0.9 and 1.2; the surface energy is untested."}, "notes": ["The band edges are the crystal's own, and leave out the face's states in the gap.", "The cut leaves half of one plane on each side, and a face that ends in a whole plane can have very different values.", "The cut breaks 11.7 Ca–Br (3.08 Å) and 7.8 Ca–N (2.46 Å) bonds per nm², for the two new faces together.", "The slab is bare and stoichiometric. A learned potential (PET-OMat) chose its cut and starting positions, from which r²SCAN relaxed it, with its middle held. A reconstruction may have been missed.", "The remaining notes are on the crystal's structure and ground state.", "The gap in r²SCAN is typically 20 to 30% too narrow, by our tests."], "structure": {"cell": {"a": 3.701, "c": 20.581}, "sites": [["Ca", "6c", 0, 0, 0.2744], ["N", "3a", 0, 0, 0], ["Br", "3b", 0, 0, 0.5]], "relaxed_in": "r²SCAN", "starting_structure": "a calculated one from the Materials Project", "slab": {"atoms": 56, "thickness_A": 22.2, "surface_cell": {"a": 7.19, "b": 7.4, "gamma": 75.1}}}, "values": {"surface_energy_J_per_m2": 0.7, "ionisation_energy_eV": 4.66, "electron_affinity_eV": 1.86, "ionisation_energy_hse06_eV": 5.12, "electron_affinity_hse06_eV": 1.57, "gap_at_face_eV": 2.42, "filled_surface_states_above_valence_top_eV": 0.2, "empty_surface_states_below_conduction_bottom_eV": 0.17, "tensile_surface_stress_averaged_over_directions_N_per_m": 0.7, "outer_atoms_move_out_from_slab_middle_A": {"Br": 0.66}}, "ground_state": {"method": "r²SCAN", "program": "dft", "energy_above_hull_meV_per_atom": 0, "magnetic_order": "none"}, "run_times": {"this_property": ["The learned potential PET-OMat, first guess at the structure, which DFT may not use (4 atoms): 7 s on 4 vCPUs (AMD EPYC).", "The learned potential PET-OMat, screening and relaxations of candidate slabs, 3 runs (at most 128 atoms): from 23 s (1 face) to 2.0 min (13 faces) on 16 vCPUs (AMD EPYC), summing to 3.1 min.", "r²SCAN relaxation in a fixed cell, 6 runs (cell with vacuum): from 10 s (16 atoms, 15 k-points, 5 steps) to 36 s (56 atoms, 9 k-points, 4 steps) on 16 vCPUs (AMD EPYC), summing to 1.9 min.", "r²SCAN single point, 9 runs: from 6 s (4 atoms, 162 k-points) to 43 s (24 atoms, 24 k-points, cell with vacuum) on 4 vCPUs, summing to 3.4 min.", "r²SCAN single point, 3 runs (cell with vacuum): from 17 s (32 atoms, 18 k-points) to 20 s (56 atoms, 9 k-points) on 16 vCPUs (AMD EPYC), summing to 54 s.", "r²SCAN single point with band energies, 3 runs (cell with vacuum): from 25 s (24 atoms, 24 k-points, bands at 26 k-points) to 51 s (56 atoms, 9 k-points, bands at 20 k-points) on 16 vCPUs (AMD EPYC), summing to 1.7 min.", "r²SCAN single point with band energies, 2 runs (4 atoms, bands at 1 k-point): 5 s (108 k-points) and 5 s (100 k-points) on 4 vCPUs (AMD EPYC).", "HSE06 single point with band energies (4 atoms, 108 k-points, bands at 1 k-point): 6 s on 16 vCPUs (AMD EPYC).", "HSE06 single point, 3 runs (cell with vacuum): from 17 s (16 atoms, 8 k-points) to 60 s (40 atoms, 4 k-points) on 16 vCPUs (AMD EPYC), summing to 1.7 min.", "Together these used 2.8 vCPU-hours.", "These runs were for 3 cuts of its faces together."]}}